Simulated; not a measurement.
{"film": "amorphous In–Zn oxide (In:Zn = 2:1)", "defect": "an added O₂ molecule", "method": "Plane-wave PAW DFT in our DFT code, at the one k-point (¼, ¼, ¼) and at the film's own fixed lattice. r²SCAN found the structures, with the middle of a smooth cutoff at 330 eV in the searches and then at 540 eV. HSE06, DD-PBE0 and HISS are single points at those structures, at 510 eV. DD-PBE0 has 1/ε∞ = 0.246 of exact exchange, by the film's calculated ε∞, and HISS is a double range-separated hybrid. An even number of electrons was relaxed without spin, and then tested for a lower magnetic state in r²SCAN, but not in the hybrids. \"HSE06, relaxed\" is no single point, but has each structure converged again in HSE06. At each charge DFT relaxed starting structures about the site. Where a first round of those gave a form of the wanted sort, with an even number of electrons, a learned potential proposed more. The lowest form of that sort was taken, which needn't be the lowest in the cell. Where hops were searched, it then settled, step by step, into any lower minimum that it reaches with its charge kept, either over less than 0.2 eV or, if that minimum is no hop away, by a way no higher than its lowest hop. The film wasn't annealed about it. The two added O stay bonded: as a molecule at 0, a superoxide at −1 and a peroxide at −2. Unlike other even forms, the molecule was relaxed with spin, as a triplet, and has to keep at least 1.4 of its spin of 2 on its own atoms. Two separate added O may lie lower, and so may the charge −4, as two oxide ions. The first starts lay within about 3.5 Å of the chosen O, and were followed wherever they relaxed to. No dispersion correction was added, which would lower a molecule's energy in the film. Its turning and rattling are treated as harmonic vibrations, which is crude in a wide void. A formation energy has the Fermi level at the same method's conduction edge, counts O from ½O₂ at rest, and has Kumagai and Oba's correction for a charge's images. A level (q/q′) is the Fermi level at which those charges' lowest forms tie. Unless they say otherwise, levels are counted from the same method's conduction edge in the perfect cell, with its atoms at rest, so a positive one is in the band. The valence edge is that cell's highest filled level, and a level under it means that the holes would rather be in the band. Two charges' forms may lie at different places, and what is calculated from both then includes the energy of that move. A site that has no such form, as one that traps nothing, has no value. Two sites that lead to one form count once. Each quantity is over the sites that have it in all the methods shown, if there are at least four, and a method that lacks over a fifth of its sites isn't shown. Any groups are by the metals about the defect's anion, or for a level or a filling about the O that was taken out.", "film's_making": "The film is modelled by 8 cubic, periodic and stoichiometric cells of 168 atoms, with no surface and no hydrogen of their own. A learned potential cooled each from a melt, at 30 K/ps from 1,900 to 700 K, at no pressure. Most compositions were cooled more slowly, but those like this one then tend to crystallise. r²SCAN relaxed the cells to zero pressure, though a cube keeps a shear stress of about 1 GPa, and aged them: it put a vacancy (neutral, and +2) or a proton at each O, or a hydride beside each metal atom, relaxed, undid that and relaxed again, and kept any form that was over 0.04 eV lower with no O–O or metal–metal bond. A wider search can still find lower ones. A sputtered or ALD film isn't made so, and its structure may differ.", "known_errors": {"levels": "At 30 sites of ten such defects in three compositions, r²SCAN's search was repeated with up to twice the starts and other random shakes. Of their 55 forms, 51 kept their energy within 0.05 eV. The other four differed by 0.3 to 0.5 eV (20 to 35% of r²SCAN's mean gap), two each way, so a search can miss a lower form. In cells four times as large, relaxed again in r²SCAN at the lower cutoff and with no new search, 55 formation energies moved by 0.13 eV, and 39 levels by 0.12 (root mean squares; both about 9% of that gap). Those of charged added O, of two holes and of two trapped electrons moved by up to 0.5. At the same structures, 16 r²SCAN levels differed in VASP by 0.04 eV, and 47 formation energies by 0.08 (root mean squares; 3 and 6% of that gap). From each method's conduction edge, 27 two-electron levels of added O, and of N, F or Cl in an O's place, lay on average 0.60 eV higher in r²SCAN than in the RPA with G₀W₀'s edge, and 0.42 higher in HSE06 (20 and 14% of G₀W₀'s gap). DD-PBE0's and HISS's differed from the RPA's by 2 and 4% of it (root mean squares)."}, "lab_check": {"levels": "No energy or level of this defect in an amorphous film was compared with a measurement, so those and their trends with composition are unchecked. We found no sound measured energy of a peroxide of In, Ga or Zn. In crystals, the enthalpies of making Li₂O₂, SrO₂ and BaO₂ from their metals' oxides and O₂ were compared with measured ones, at 298 K and with r²SCAN's harmonic modes. HSE06's were too high by 0.29 eV for each added O (a root mean square; 49% of their size), which misses our bar of 0.2 eV, DD-PBE0's by 49%, HISS's by 41% and r²SCAN's by 27%. HSE06's changes between metals were off by 17% of the measured changes, within our bar of 50%. HSE06's gap of amorphous InGaZnO₄ is 21% under measured ones, and DD-PBE0's and HISS's are 8 to 9% over."}, "density_g/cm³": 6.48, "sites": "8 in 8 cells, each an O that was chosen beside its cell's widest void", "of_which_had_their_hops_searched,_and_so_could_settle_lower": 8, "mean_gap_eV": {"r²SCAN": 0.86, "HSE06": 1.9, "DD-PBE0": 2.55, "HISS": 2.78, "HSE06, relaxed": 1.98}, "sites_with_a_form_from_r²SCAN's_search,_by_charge": {"0": 8, "−1": 8, "−2": 8}, "sites_with_both_even_charges,_by_the_stablest_at_the_conduction_edge": {"r²SCAN": {"−2": 6, "−1": 2}, "HSE06": {"−2": 6, "−1": 2}, "DD-PBE0": {"−2": 7, "−1": 1}, "HISS": {"−2": 8}, "HSE06, relaxed": {"−2": 5, "−1": 2}}, "the level (0/−2) from the conduction edge, in eV": {"sites": 7, "mean": {"r²SCAN": -0.21, "HSE06": -0.42, "DD-PBE0": -0.71, "HISS": -0.91, "HSE06, relaxed": -0.44}, "standard_deviation": {"r²SCAN": 0.22, "HSE06": 0.25, "DD-PBE0": 0.24, "HISS": 0.27, "HSE06, relaxed": 0.23}, "least": {"r²SCAN": -0.54, "HSE06": -0.76, "DD-PBE0": -1.05, "HISS": -1.31, "HSE06, relaxed": -0.76}, "most": {"r²SCAN": 0.0, "HSE06": -0.13, "DD-PBE0": -0.42, "HISS": -0.54, "HSE06, relaxed": -0.17}}, "the level (0/−1) from the conduction edge, in eV": {"sites": 7, "mean": {"r²SCAN": -0.32, "HSE06": -0.58, "DD-PBE0": -0.87, "HISS": -1.11, "HSE06, relaxed": -0.6}, "standard_deviation": {"r²SCAN": 0.27, "HSE06": 0.27, "DD-PBE0": 0.27, "HISS": 0.3, "HSE06, relaxed": 0.27}, "least": {"r²SCAN": -0.64, "HSE06": -0.85, "DD-PBE0": -1.15, "HISS": -1.4, "HSE06, relaxed": -0.87}, "most": {"r²SCAN": 0.09, "HSE06": -0.17, "DD-PBE0": -0.46, "HISS": -0.7, "HSE06, relaxed": -0.21}}, "the level (−1/−2) from the conduction edge, in eV": {"sites": 7, "mean": {"r²SCAN": -0.1, "HSE06": -0.26, "DD-PBE0": -0.55, "HISS": -0.7, "HSE06, relaxed": -0.28}, "standard_deviation": {"r²SCAN": 0.32, "HSE06": 0.37, "DD-PBE0": 0.37, "HISS": 0.4, "HSE06, relaxed": 0.35}, "least": {"HSE06": -0.73, "DD-PBE0": -1.03, "HISS": -1.24, "HSE06, relaxed": -0.65}, "most": {"r²SCAN": 0.42, "HSE06": 0.34, "DD-PBE0": 0.05, "HISS": -0.02, "HSE06, relaxed": 0.29}}, "the correlation energy U, which is the second electron's level less the first's, in eV": {"sites": 7, "mean": {"r²SCAN": 0.22, "HSE06": 0.32, "DD-PBE0": 0.32, "HISS": 0.41, "HSE06, relaxed": 0.32}, "standard_deviation": {"r²SCAN": 0.4, "HSE06": 0.42, "DD-PBE0": 0.42, "HISS": 0.46, "HSE06, relaxed": 0.41}, "least": {"r²SCAN": -0.4, "HSE06": -0.29, "DD-PBE0": -0.29, "HISS": -0.17, "HSE06, relaxed": -0.31}, "most": {"r²SCAN": 0.88, "HSE06": 0.94, "DD-PBE0": 0.94, "HISS": 1.04, "HSE06, relaxed": 0.93}}, "the formation energy at charge 0, in eV": {"sites": 8, "mean": {"r²SCAN": 0.8, "HSE06": 1.31, "DD-PBE0": 1.3, "HISS": 1.23, "HSE06, relaxed": 1.29}, "standard_deviation": {"r²SCAN": 0.29, "HSE06": 0.34, "DD-PBE0": 0.33, "HISS": 0.37, "HSE06, relaxed": 0.33}, "least": {"r²SCAN": 0.17, "HSE06": 0.59, "DD-PBE0": 0.58, "HISS": 0.49, "HSE06, relaxed": 0.56}, "most": {"r²SCAN": 1.15, "HSE06": 1.69, "DD-PBE0": 1.68, "HISS": 1.65, "HSE06, relaxed": 1.63}}, "the formation energy at charge −1, in eV": {"sites": 7, "mean": {"r²SCAN": 0.46, "HSE06": 0.75, "DD-PBE0": 0.45, "HISS": 0.15, "HSE06, relaxed": 0.69}, "standard_deviation": {"r²SCAN": 0.46, "HSE06": 0.44, "HISS": 0.41, "HSE06, relaxed": 0.44}, "least": {"r²SCAN": -0.29, "HSE06": -0.01, "DD-PBE0": -0.31, "HISS": -0.57, "HSE06, relaxed": -0.08}, "most": {"r²SCAN": 0.99, "HSE06": 1.28, "DD-PBE0": 0.97, "HISS": 0.64, "HSE06, relaxed": 1.23}}, "the formation energy at charge −2, in eV": {"sites": 7, "mean": {"r²SCAN": 0.36, "HSE06": 0.49, "DD-PBE0": -0.1, "HISS": -0.55, "HSE06, relaxed": 0.4}, "standard_deviation": {"r²SCAN": 0.5, "HSE06": 0.47, "DD-PBE0": 0.47, "HISS": 0.45, "HSE06, relaxed": 0.47}, "least": {"r²SCAN": -0.3, "HSE06": -0.11, "DD-PBE0": -0.7, "HISS": -1.18, "HSE06, relaxed": -0.18}, "most": {"r²SCAN": 1.15, "HSE06": 1.19, "DD-PBE0": 0.6, "HISS": 0.07, "HSE06, relaxed": 1.11}}}